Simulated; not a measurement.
{"reaction": "Hf(NHtBu)(OMe)3 → Hf(OMe)3 + NHtBu", "what": "Loss of NHtBu from (tert-butylamido)trimethoxohafnium as a radical, in the gas", "ligands": {"NHtBu": "tert-butylamido", "OMe": "methoxo"}, "about": "Each species is calculated as one uncharged molecule in vacuum, in its lowest form found, whatever its form in a real solid, liquid or vapour. Molecules are chosen to fill series, and some have never been made.", "series": ["Loss of NHtBu from M(NHtBu)(OMe)3 as a radical, in the gas", "Loss of X from Hf(OMe)3X as a radical, in the gas", "Loss of NHtBu from Hf(NHtBu)Z3 as a radical, in the gas"], "method": {"program": "The DFT code, in Gaussian basis sets, with all electrons and scalar relativity (X2C).", "structures": "Shapes, conformers and spins were searched with the learned potential OrbMol-v2. The lowest few of each spin were then relaxed in PBE0-D3(BJ), which also gave the harmonic vibrations. That used x2c-TZVPPall on C and H, and the energies' basis on other atoms.", "energies": "Single points on those structures, each with a search for lower electronic states, in x2c-TZVPPall (quadruple zeta from K on) with added diffuse functions, and with no counterpoise correction. Open shells are unrestricted, and so is a singlet where that lowers it. Each species has the spin that is lowest in ωB97M-V, which is the main method. ωB97M(2) is a double hybrid. Its second-order term can fail badly for a partly filled d shell, above all in the first row.", "CCSD(T)": "On restricted Hartree–Fock orbitals, in x2c-TZVPPall, plus MP2's change on going to x2c-QZVPPall with added diffuse functions. Hf to Hg instead have cc-pwCVTZ-PP and cc-pwCVQZ-PP, with core potentials. The valence is correlated, with any shells just under it, and the rest is frozen. It isn't extrapolated to a complete basis.", "thermal_terms": "An ideal gas at 1 bar, of rigid rotors with PBE0-D3(BJ)'s unscaled harmonic vibrations. The entropy of modes under about 100 cm⁻¹ is damped by Grimme's formula. Only one conformer counts, so entropies and free energies of floppy molecules are rough. All the methods share these terms, and the spin–orbit shift.", "charges_and_bond_orders": "Intrinsic charges and spin populations come from the DFT code's own form of intrinsic atomic orbitals, and bond orders are Wiberg–Mayer indices in similar orbitals.", "spin_orbit_coupling": "Its shift is that of self-consistent two-component PBE0, in a triple-zeta basis with spin–orbit core potentials on heavy atoms. A light degenerate radical has its first-order lowering instead, and a free F, Cl or Br atom has its hydride's shift plus that lowering (an atom's from the DFT code's built-in PBE atom)."}, "check_against_measurements": "This reaction counts as unchecked, as the check had too few cases like it. On 30 measured transition metals' bond enthalpies (nearly all to F, Cl or methyl, and none of them to Zr or Hf), ωB97M-V is off by a mean of 18 kJ/mol (4.8%), and passes the marks that were set beforehand.", "check_of_the_search": "Of 139 random reactions that were searched again, with 2.5 times the effort and other random starts, 0 of 263 species and 2 of 32 saddles came out over 4 kJ/mol lower. The largest fall in a barrier was 41 kJ/mol (13%). The reaction enthalpies moved by a mean of 0.1 kJ/mol (0.04%). That leaves out 1 whose repeat hadn't ended.", "products_less_reactants": {"enthalpy_at_298_K_kJ_per_mol": {"ωB97M-V": 410.6, "PBE0-D3(BJ)": 392.1, "r²SCAN-D4": 383.3, "ωB97M(2)": 411.5, "CCSD(T)": 411.8}, "agreement": "The 5 values agree on its sign. They span 29 kJ/mol, or 7% of ωB97M-V's.", "its_parts_kJ_per_mol": {"ωB97M-V electronic energy": 419.0, "spin–orbit shift": 0.2, "PBE0-D3(BJ) zero-point energy": -8.8, "heating to 298 K": 0.2}, "PBE0-D3(BJ)_entropy_at_298_K_J_per_mol_K": 199, "ωB97M-V_Gibbs_energy_at_1_bar_kJ_per_mol": {"298 K": 351, "500 K": 308, "700 K": 264}, "D3(BJ)_dispersion's_part_of_PBE0's_value_kJ_per_mol": 18.3}, "the_broken_bond_in_PBE0-D3(BJ)": {"ligand": "NHtBu", "distances_Å": {"Hf–N": 2.037}, "bond_order": 0.97, "relaxed_force_constant_N_per_m": 303, "ligand's_intrinsic_charge_e": -0.36, "ligand's_Bader_charge_e": -0.61, "electronic_energy_to_part_the_unrelaxed_fragments_kJ_per_mol": 426, "their_relaxation_afterwards_kJ_per_mol": {"the rest": -23, "the ligand": -3}}, "ceilings_on_the_rate": {"method": "A rough ceiling, as no path was searched: the equilibrium constant, times the rate at which the two products would rejoin if every collision of hard spheres 5 Å across did so, and at most kT/h. A barrier to rejoining, a change of spin or the need to line up makes the real rate lower, perhaps by powers of ten. It's the forward rate alone, in the high-pressure limit, so a small molecule at a reactor's pressure can be far slower, and a surface far faster. The rates aren't checked against measurements, and an error of 10 kJ/mol changes one 8-fold at 300 °C. The methods share their entropies, whose error can be tenfold too, and isn't in the spread.", "200 °C": {"log10_of_the_rate_per_s": {"ωB97M-V": -24.9, "PBE0-D3(BJ)": -22.9, "r²SCAN-D4": -21.9, "ωB97M(2)": -25.0, "CCSD(T)": -25.0}, "spread_across_methods_in_powers_of_ten": 3.2, "in_ωB97M-V": {"set_by": "the products' parting", "ΔH_kJ_per_mol": 409, "log10_of_the_prefactor_of_exp(−ΔH/RT)_per_s": 20.2}}, "300 °C": {"log10_of_the_rate_per_s": {"ωB97M-V": -16.9, "PBE0-D3(BJ)": -15.2, "r²SCAN-D4": -14.4, "ωB97M(2)": -17.0, "CCSD(T)": -17.0}, "spread_across_methods_in_powers_of_ten": 2.6, "in_ωB97M-V": {"set_by": "the products' parting", "ΔH_kJ_per_mol": 408, "log10_of_the_prefactor_of_exp(−ΔH/RT)_per_s": 20.2}}, "400 °C": {"log10_of_the_rate_per_s": {"ωB97M-V": -11.3, "PBE0-D3(BJ)": -9.9, "r²SCAN-D4": -9.2, "ωB97M(2)": -11.4, "CCSD(T)": -11.4}, "spread_across_methods_in_powers_of_ten": 2.2, "in_ωB97M-V": {"set_by": "the products' parting", "ΔH_kJ_per_mol": 406, "log10_of_the_prefactor_of_exp(−ΔH/RT)_per_s": 20.2}}}, "species": [{"species": "Hf(NHtBu)(OMe)3", "name": "(tert-butylamido)trimethoxohafnium", "formula": "C7H19HfNO3", "spin": "singlet", "starts_relaxed": {"by the learned potential": 40, "by DFT, until clearly higher": 1}, "in_PBE0-D3(BJ)": {"bonds_to_the_centre": [{"ligand": "NHtBu", "count": 1, "distances_Å": {"Hf–N": 2.037}, "bond_order": 0.97, "relaxed_force_constant_N_per_m": 303, "ligand's_intrinsic_charge_e": -0.36}, {"ligand": "OMe", "count": 3, "distances_Å": {"Hf–O": 1.92}, "bond_order": 0.95, "relaxed_force_constant_N_per_m": 389, "ligand's_intrinsic_charge_e": -0.4}], "angles_degrees": {"N–Hf–O": [104, 110], "O–Hf–O": [109, 112]}, "centre's_charge_e": {"intrinsic": 1.52, "Bader": 2.63}, "dipole_moment_D": 0.12, "highest_filled_level_eV": -6.25, "orbital_gap_eV": 5.95, "zero_point_energy_kJ_per_mol": 685.3, "entropy_at_298_K_J_per_mol_K": 616, "strongest_harmonic_infrared_bands_[cm⁻¹,km/mol]": [[1225, 1288], [1247, 299], [2997, 273], [3006, 109], [3069, 154]], "atoms_Å": "Hf 0.000 0.000 0.000; C 2.465 -0.035 -2.153; C 2.303 1.410 -1.694; C 3.603 1.886 -1.049; C 1.977 2.290 -2.901; N 1.215 1.463 -0.729; H 2.704 -0.685 -1.306; H 1.547 -0.397 -2.625; H 3.272 -0.127 -2.881; H 4.437 1.854 -1.755; H 3.849 1.259 -0.189; H 3.500 2.916 -0.697; H 2.780 2.266 -3.642; H 1.053 1.954 -3.374; H 1.839 3.329 -2.589; H 1.080 2.411 -0.398; C -1.548 -1.372 -2.567; O -0.977 -0.824 -1.433; H -0.945 -1.153 -3.456; H -1.631 -2.460 -2.476; H -2.552 -0.968 -2.734; C 1.918 -2.270 1.427; O 1.042 -1.349 0.884; H 1.541 -3.291 1.299; H 2.058 -2.093 2.499; H 2.901 -2.211 0.945; C -2.118 1.308 2.137; O -1.159 0.916 1.216; H -2.033 2.380 2.342; H -3.127 1.113 1.760; H -1.997 0.771 3.083"}}, {"species": "Hf(OMe)3", "name": "trimethoxohafnium", "formula": "C3H9HfO3", "spin": "doublet", "⟨S²⟩_in_ωB97M-V": 0.751, "starts_relaxed": {"by the learned potential": 32, "by DFT, until clearly higher": 1}, "in_PBE0-D3(BJ)": {"bonds_to_the_centre": [{"ligand": "OMe", "count": 3, "distances_Å": {"Hf–O": 1.909}, "bond_order": 1.01, "relaxed_force_constant_N_per_m": 411, "ligand's_intrinsic_charge_e": -0.38}], "angles_degrees": {"O–Hf–O": [120]}, "centre's_charge_e": {"intrinsic": 1.15, "Bader": 2.07}, "centre's_intrinsic_spin_population": 1.04, "dipole_moment_D": 0.01, "highest_filled_level_eV": -4.47, "orbital_gap_eV": 3.16, "zero_point_energy_kJ_per_mol": 324.6, "entropy_at_298_K_J_per_mol_K": 483, "strongest_harmonic_infrared_bands_[cm⁻¹,km/mol]": [[174, 31], [493, 152], [1222, 1393], [3010, 346], [3079, 203]], "atoms_Å": "Hf 0.000 0.000 0.000; C -3.050 -1.047 0.682; O -1.767 -0.606 0.394; H -3.733 -0.807 -0.138; H -3.430 -0.573 1.593; H -3.061 -2.131 0.830; C 1.439 -0.848 -2.841; O 0.834 -0.495 -1.644; H 0.697 -1.205 -3.563; H 2.171 -1.646 -2.682; H 1.959 0.009 -3.280; C 1.607 1.897 2.164; O 0.934 1.097 1.252; H 0.916 2.586 2.661; H 2.382 2.488 1.666; H 2.087 1.282 2.932"}}, {"species": "NHtBu", "name": "tert-butylaminyl radical", "formula": "C4H10N", "smiles": "CC(C)(C)[NH]", "spin": "doublet", "⟨S²⟩_in_ωB97M-V": 0.754}], "run_times": ["search over shapes, conformers and spins, with the learned potential OrbMol-v2, 3 runs (15 to 31 atoms): 44 to 302 s each on 4 vCPUs (AMD EPYC).", "PBE0-D3(BJ) relaxations and vibrations, in the DFT code (31 atoms): 460 s on 16 vCPUs (AMD EPYC).", "single points in four functionals, with PBE0's charges and bond orders, in the DFT code (31 atoms): 233 s on 16 vCPUs (AMD EPYC).", "PBE0-D3(BJ) relaxations and vibrations, in the DFT code (16 atoms): 288 s on 8 vCPUs (AMD EPYC).", "single points in four functionals, with PBE0's charges and bond orders, in the DFT code (16 atoms): 140 s on 8 vCPUs (AMD EPYC).", "PBE0-D3(BJ) relaxations and vibrations, in the DFT code (15 atoms): 48 s on 4 vCPUs (AMD EPYC).", "single points in four functionals, with PBE0's charges and bond orders, in the DFT code (15 atoms): 65 s on 4 vCPUs (AMD EPYC).", "PBE0 single points without and with spin–orbit coupling, in the DFT code (31 atoms): 45 s on 16 vCPUs (AMD EPYC).", "CCSD(T) in a triple-zeta basis, and MP2 in a quadruple-zeta one, in the DFT code (31 atoms): 50 s on one H200.", "PBE0 single points without and with spin–orbit coupling, in the DFT code (16 atoms): 48 s on 8 vCPUs (AMD EPYC).", "CCSD(T) in a triple-zeta basis, and MP2 in a quadruple-zeta one, in the DFT code, in which at least one calculation stopped for want of memory (16 atoms): 110 s on 16 vCPUs (AMD EPYC).", "CCSD(T) in a triple-zeta basis, and MP2 in a quadruple-zeta one, in the DFT code (16 atoms): 1,003 s on 32 vCPUs (AMD EPYC).", "PBE0 single points without and with spin–orbit coupling, in the DFT code (15 atoms): 109 s on 4 vCPUs (AMD EPYC).", "CCSD(T) in a triple-zeta basis, and MP2 in a quadruple-zeta one, in the DFT code (15 atoms): 133 s on 16 vCPUs (AMD EPYC).", "PBE0-D3(BJ) single points of the two unrelaxed fragments, in the DFT code (16 atoms): 22 s on 8 vCPUs (AMD EPYC)."]}